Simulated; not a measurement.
{"material": "amorphous Ti₃₀Si₂₄Zr₂₄Ge₂₂ oxide", "family": "optical oxide films and glasses", "design": {"base": "Ti", "second": "Si", "second_percent": 24, "third": "Zr", "third_percent": 24, "fourth": "Ge", "fourth_percent": 22}, "nominal_atomic_percent": {"Ge": 7.33, "O": 66.67, "Si": 8.0, "Ti": 10.0, "Zr": 8.0}, "method": "One cell of this glass, which learned potentials quenched from the melt and DFT then relaxed. One cell's values scatter about the glass's. Springs kept the hot anions from pairing. So fast a quench leaves more disorder than a real glass has, and the composition may really crystallise or unmix. VASP then calculated the cells in r²SCAN+rVV10 at one k-point, without spin. A cell counts as relaxed if no force is over 0.15 eV/Å. A learned potential proposes how the ions follow a strain or a field, and directions in which it slides are pinned. That can leave one cell's modulus a fifth too high. The moduli are Voigt's averages, an upper bound. Neighbours are counted within 1.32 times the cation's usual distance to its three nearest anions, and their means are over the cations. The mean bond length averages each kind of bond's median. The formation energy is from the elements' crystals and molecules, whose runs had their own cutoff and k-meshes, with no correction. The electrons' responses are plain r²SCAN's. The spectrum is of independent electrons on a finer mesh, with the empty bands raised by HSE06's shift. Tauc's line is fitted where α is 30,000 to 200,000 per cm, and no gap is given where it ends well below the cells' lowest transitions. The index is at 633 nm, from ε∞ in a finite field, with that spectrum's dispersion.", "check_against_measurements": {"summary": "Against measurements on dense films and bulk glasses of oxides and oxynitrides, this method's mean error, and its root-mean-square error in a change, were: density 1% low and 5% (45 cases); Young's modulus 18% low and 21% (29 cases); index 1% high and 3% (34 cases); dielectric constant κ 3% low and 37% (76 cases); Tauc gap 13% low and 23% (31 cases, and 1 with no value). Over amorphous materials of all sorts, they were 1% high and 2% for 50 bond lengths, and 1% high and 13% for 53 coordination numbers. No formation energy or thermal conductivity was compared.", "properties": {"density": {"bar": "met", "least_change_taken_as_resolved": "12%"}, "Young's modulus": {"bar": "missed, with an error in a change of 21% (23% among films), against a bar of 11% and 64% for predicting no change", "least_change_taken_as_resolved": "26%"}, "refractive index": {"bar": "missed, with an error in a change of 4.1% among films, against a bar of 3.5% and 19% for predicting no change", "least_change_taken_as_resolved": "7%"}, "dielectric constant κ": {"bar": "missed, with an error in a change of 37% (45% among films), against a bar of 15% and 90% for predicting no change", "least_change_taken_as_resolved": "57%"}, "Tauc gap": {"bar": "missed, with an error in a change of 23%, against a bar of 9% and 39% for predicting no change", "least_change_taken_as_resolved": "26%"}, "mean bond length": {"bar": "missed, with an error in a change of 2.7% among films, against a bar of 2% and 22% for predicting no change", "least_change_taken_as_resolved": "4%"}, "mean coordination number": {"bar": "missed, with an error in a change of 13% (15% among films), against a bar of 10% and 69% for predicting no change", "least_change_taken_as_resolved": "17%"}}}, "atoms_in_the_cell": {"Ge": 7, "O": 66, "Si": 8, "Ti": 10, "Zr": 8}, "density_g_per_cm3": 3.814, "youngs_modulus_gpa": 93.776, "mean_coordination": 4.848, "mean_bond_length_angstrom": 1.88, "formation_energy_ev_per_atom": -2.944, "bulk_modulus_gpa": 76.68, "shear_modulus_gpa": 36.174, "failures": [], "structure_from_the_learned_potential": {"cubic_cell_side_angstrom": 10.992, "positions_angstrom": {"Ge": [[4.621, 8.091, 9.759], [0.553, 3.902, 4.117], [2.676, 4.607, 6.118], [7.779, 4.551, 6.488], [2.483, 10.984, 4.783], [6.015, 1.718, 2.19], [10.643, 1.011, 4.507]], "O": [[4.245, 5.317, 2.237], [9.112, 6.374, 8.584], [3.352, 9.147, 9.227], [5.767, 8.459, 5.978], [10.51, 1.032, 2.785], [0.228, 6.985, 7.12], [8.696, 9.666, 3.714], [6.789, 5.657, 7.495], [8.682, 1.896, 0.511], [0.735, 10.706, 4.963], [7.382, 3.624, 9.422], [10.185, 4.314, 3.108], [6.314, 8.23, 9.22], [4.396, 6.468, 9.155], [4.969, 10.52, 7.383], [9.754, 2.51, 8.694], [0.212, 2.527, 5.14], [4.942, 3.455, 7.847], [2.863, 2.39, 0.987], [9.078, 6.737, 3.581], [1.585, 10.88, 8.694], [7.437, 9.766, 7.408], [0.924, 6.332, 2.613], [6.119, 5.288, 0.112], [5.049, 8.032, 2.907], [9.981, 4.09, 10.749], [3.022, 10.545, 0.448], [2.228, 3.357, 7.248], [6.874, 3.337, 2.452], [7.614, 1.026, 8.922], [4.985, 0.24, 1.941], [8.729, 7.872, 6.034], [3.892, 3.92, 5.115], [6.563, 10.83, 5.128], [2.691, 7.28, 4.441], [10.053, 7.261, 0.605], [7.733, 2.89, 6.994], [8.412, 9.861, 0.318], [2.911, 6.188, 6.841], [0.397, 8.049, 4.54], [7.296, 4.451, 4.805], [3.814, 1.114, 9.229], [6.635, 5.944, 2.78], [9.006, 0.814, 5.113], [4.55, 7.959, 0.534], [5.862, 2.071, 0.432], [7.486, 0.743, 2.813], [1.184, 5.073, 5.246], [5.58, 10.39, 10.431], [1.516, 4.785, 0.518], [2.463, 8.998, 6.658], [1.974, 8.746, 2.331], [0.178, 4.723, 8.469], [3.564, 3.853, 9.946], [2.922, 0.711, 6.295], [10.945, 10.42, 0.208], [0.74, 8.45, 9.878], [8.607, 5.142, 1.447], [5.114, 6.185, 4.9], [3.665, 9.788, 4.236], [1.928, 3.479, 3.108], [8.94, 8.826, 9.096], [2.498, 0.895, 3.238], [4.539, 2.562, 3.02], [9.461, 5.057, 6.402], [1.203, 2.767, 9.902]], "Si": [[10.278, 5.791, 7.65], [7.894, 0.011, 4.237], [2.269, 3.529, 10.923], [2.933, 2.325, 2.638], [1.495, 7.604, 3.35], [6.141, 9.968, 6.458], [10.777, 3.503, 9.462], [8.138, 2.461, 8.504]], "Ti": [[8.287, 5.189, 3.247], [1.629, 9.974, 10.206], [10.059, 8.72, 10.58], [4.52, 0.695, 10.905], [4.584, 7.802, 4.686], [9.505, 8.19, 4.519], [3.45, 2.726, 8.4], [5.368, 6.417, 1.513], [3.11, 10.417, 7.686], [1.721, 7.423, 6.195]], "Zr": [[7.729, 3.641, 0.453], [5.519, 4.898, 9.15], [5.304, 4.488, 3.816], [9.411, 0.338, 1.308], [7.78, 7.646, 7.797], [3.826, 9.535, 2.117], [10.727, 5.5, 1.228], [7.372, 10.174, 9.535]]}}, "structure_relaxed_by_dft": {"cubic_cell_side_angstrom": 10.928, "positions_angstrom": {"Ge": [[4.583, 7.943, 9.719], [0.578, 3.947, 4.1], [2.687, 4.709, 6.107], [7.712, 4.505, 6.442], [2.568, 0.125, 4.87], [5.98, 1.757, 2.175], [10.634, 1.045, 4.555]], "O": [[4.2, 5.295, 2.217], [9.019, 6.269, 8.528], [3.334, 9.035, 9.186], [5.754, 8.383, 6.008], [10.47, 1.029, 2.831], [0.22, 6.949, 7.103], [8.661, 9.668, 3.654], [6.689, 5.584, 7.428], [8.583, 1.82, 0.539], [0.832, 10.741, 5.101], [7.303, 3.564, 9.325], [10.133, 4.306, 3.082], [6.261, 8.165, 9.196], [4.336, 6.333, 9.115], [4.943, 10.464, 7.376], [9.653, 2.399, 8.635], [0.272, 2.581, 5.149], [5.049, 3.256, 7.606], [2.875, 2.359, 0.93], [9.038, 6.749, 3.483], [1.525, 10.779, 8.675], [7.42, 9.677, 7.41], [0.954, 6.311, 2.564], [6.063, 5.2, 0.099], [5.017, 8.025, 2.941], [9.879, 4.002, 10.674], [2.995, 10.513, 0.463], [2.276, 3.515, 7.31], [6.853, 3.359, 2.426], [7.461, 0.982, 8.849], [4.956, 0.284, 1.948], [8.64, 7.797, 5.977], [3.82, 3.902, 5.084], [6.539, 10.77, 5.147], [2.67, 7.309, 4.407], [9.99, 7.159, 0.601], [7.71, 2.82, 6.884], [8.343, 9.741, 0.378], [2.927, 6.316, 6.78], [0.375, 8.042, 4.503], [7.253, 4.423, 4.746], [3.741, 1.056, 9.131], [6.597, 5.95, 2.757], [8.995, 0.809, 5.164], [4.515, 7.91, 0.559], [5.819, 2.102, 0.411], [7.439, 0.804, 2.859], [1.184, 5.14, 5.226], [5.524, 10.36, 10.404], [1.558, 4.725, 0.354], [2.435, 9.066, 6.583], [1.94, 8.782, 2.324], [0.137, 4.631, 8.4], [3.611, 3.648, 9.727], [3.038, 0.924, 6.394], [10.835, 10.382, 0.265], [0.759, 8.403, 9.924], [8.568, 5.13, 1.418], [5.073, 6.142, 4.913], [3.704, 9.84, 4.277], [1.889, 3.553, 2.997], [8.885, 8.71, 9.077], [2.479, 0.999, 3.304], [4.508, 2.604, 2.987], [9.402, 5.021, 6.312], [1.129, 2.636, 9.842]], "Si": [[10.203, 5.724, 7.589], [7.868, 0.054, 4.266], [2.301, 3.436, 10.686], [2.904, 2.381, 2.584], [1.477, 7.602, 3.31], [6.122, 9.9, 6.469], [10.683, 3.398, 9.386], [8.042, 2.386, 8.409]], "Ti": [[8.259, 5.164, 3.202], [1.529, 9.978, 10.262], [9.966, 8.635, 10.561], [4.468, 0.76, 10.81], [4.56, 7.769, 4.695], [9.418, 8.155, 4.475], [3.571, 2.359, 7.777], [5.349, 6.359, 1.476], [3.102, 10.286, 7.805], [1.665, 7.478, 6.153]], "Zr": [[7.707, 3.618, 0.413], [5.352, 4.671, 9.113], [5.281, 4.486, 3.792], [9.296, 0.297, 1.415], [7.681, 7.537, 7.746], [3.822, 9.525, 2.136], [10.732, 5.402, 1.177], [7.313, 10.077, 9.526]]}}, "run_times": ["melt and quench on the learned potential PET-MAD-S 1.6 (with VASP's single points, to correct its pressure), 6 runs (99 to 102 atoms): 7,425 to 14,618 s each on 4 vCPUs (AMD EPYC).", "r²SCAN+rVV10 relaxation in VASP, 6 runs (99 to 102 atoms): 969 to 3,484 s each on 16 vCPUs (AMD EPYC, Intel Xeon).", "r²SCAN response to a field in VASP, 4 runs (99 to 102 atoms): 1,648 to 2,562 s each on 16 vCPUs (AMD EPYC).", "r²SCAN+rVV10 force constants in VASP, 4 runs (99 to 102 atoms): 940 to 1,329 s each on 16 vCPUs (AMD EPYC, Intel Xeon).", "r²SCAN+rVV10 elastic constants in VASP, 6 runs (99 to 102 atoms): 2,009 to 2,480 s each on 16 vCPUs (AMD EPYC).", "HSE06 levels in VASP, 4 runs (99 to 102 atoms): 210 to 455 s each on 16 vCPUs (AMD EPYC, Intel Xeon).", "r²SCAN optical spectrum in VASP, 4 runs (99 to 102 atoms): 835 to 1,113 s each on 16 vCPUs (AMD EPYC).", "r²SCAN response to a field in VASP (again, by damped steps, as the Born charges had missed their sum rule) (99 atoms): 1,720 s on 16 vCPUs (Intel Xeon)."]}